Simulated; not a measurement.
{"title": "Selective deposition: binding and first reactions of MoOCl₄ [tetrachlorooxomolybdenum] on Si(100)-(2×1), with one NH₂ and one H on each dimer, and every NH₂ on the same side of the row", "notation": "A star marks what is bound to the surface. ·H marks a molecule or ligand that has taken up a hydrogen.", "series": [{"series": "Selective deposition: MoOCl₄ [tetrachlorooxomolybdenum] on each surface", "what_changes": "the surface"}, {"series": "Selective deposition: each precursor on Si(100)-(2×1), with one NH₂ and one H on each dimer, and every NH₂ on the same side of the row", "what_changes": "the precursor"}], "method": {"slab": "The slab was cut from the bulk crystal, with 7 atomic layers and an H-capped back. The lowest 2 layers and their H are held. The top's arrangement is the lowest in DFT of several that annealing with the learned potential PET-MAD-S proposed. For this record DFT relaxed all but the 32 held atoms of the slab's 88 (Si₅₆N₄H₂₈), in a periodic cell of 10.87 by 10.87 Å at 90° (1.18 nm²) that is 30 Å high.", "dft": "Plane-wave PAW DFT, with a cutoff of 540 eV (around which the plane waves fade out), a 2×2 mesh of k-points shifted from Γ by 0.5 and 0.5 of a step, Gaussian smearing of 0.01 eV and a dipole correction. Each gas is one molecule in a box, at the same cutoff. Structures were converged on r²SCAN+rVV10's own forces, to 0.03 eV/Å unless a doubt says otherwise, by our optimiser, in which a learned potential only chooses the next point. Each energy is then a single point with a search for lower electronic states, magnetic ones included. The values in HSE06-D3(BJ), optB88-vdW and rev-vdW-DF2 are such single points on r²SCAN+rVV10's structures, and not those methods' own minima or saddles. ωB97M-V was run only where r²SCAN+rVV10 gives the slab a gap of over 1.2 eV in all the states concerned.", "search_for_poses": "Poses of the whole molecule were proposed by the learned potential PET-MAD-S 1.6.0 and another learned potential, from 208 starts and by brief heating. DFT relaxed 7 of the lowest. The bound state is the lowest that stayed whole, of those and of the reactions' own starts, and a lower one may exist.", "search_for_reactions": "The sorts of reaction were chosen by rule, from the molecule's groups and the face's sites. Each was searched with the potential PET-MAD (PET-MAD-S 1.6, learned from r²SCAN without spin), with D3(BJ) added, from many docked starts at a few sites of each kind and from the lowest poses, by climbing from half-made bonds and by driving them. A second search with a learned potential proposed further paths. DFT followed the likeliest paths of the likeliest sorts, going by their tops and by how firmly their products are held. A product is its own path's, and a lower one may lie at another site. A saddle has a negative curvature in DFT, and was followed down on both sides. No barrier was searched for between the gas, the bound state and a path's own start. A lower path, or another reaction altogether, may exist.", "warnings": "The optimiser's points go through the program's interface for dynamics, which can warn of a trajectory's energy whenever the search jumps to an unrelated structure. A real change of electronic state at a given structure shows against its single point, and is then listed as a doubt.", "states": "All of these are r²SCAN+rVV10's, unless a key names another method. An atom's number is its place in the cell, and a bonded neighbour is any atom within about 1.3 times the sum of the covalent radii, which at a saddle can be a mere contact. Energies count from the surface before the step, with any arriving gas far away. An imaginary wavenumber is from DFT's curvature along a direction that the optimiser's model gave, so its size is a lower limit. Bader's charges are left out where their basins were doubtful, and on a slab with covalent bonds between like atoms, where their signs can mislead. Löwdin's are on another scale, and are too positive by the electrons that their orbitals miss, as their mean shows. Atoms' moments are Hirshfeld's. A slab's gap and edges are those of the whole thin slab at its k-points, surface states and underside included, so they aren't the material's own. Those points omit Γ, so they can overstate even the slab's gap, and serve only to compare states. Where a molecule has no bound empty level, its LUMO is a state of its box. The dipole is the whole cell's, and is positive where its positive end is on top. Lists of vibrations hold the other atoms still, and so can give a smaller imaginary one. Positions are those of the molecule and the atoms that hold it, with the vacuum along +z."}, "known_errors": ["This method's transition states missed our check against measurements: r²SCAN+rVV10 put 18 of 19, mostly of small molecules on silicon and metals, lower against the gas than experiments do, and was off by 0.38 eV on average (76% of their mean size, or 3.7 decades in a rate at 250 °C), and rev-vdW-DF2 by 0.30 eV (59%). A second check judged r²SCAN+rVV10's mean errors by pass marks that we fixed beforehand. Its measurements are mostly of small molecules, and its desorptions mostly of weakly bound ones, near 200 K. The 55 free-energy barriers to desorption from metals were 22% off, mostly too high, which passes, but is no better than guessing one value for all (rev-vdW-DF2 was 30% off, mostly too low, and misses). Without Au and Ag r²SCAN+rVV10's error is 32%, which would miss. The 31 on bare oxides and graphite were 18% off, which passes (rev-vdW-DF2 was 29% off, and misses). The 20 prefactors of desorption were 1.5 decades off, mostly too high, which only just passes, but is no better than guessing one value for all. The 16 free-energy barriers to a first reaction on metals were 26% off, mostly too low, which misses (rev-vdW-DF2 was 26% off, mostly too low, and misses). The 14 free-energy barriers to a layer's decomposition on metals were 51% off, mostly too high, which misses, and is no better than guessing one value for all (rev-vdW-DF2 was 50% off, and misses). The worst was four times too high, in a perfect layer that left its fragments no free site, and 3 more layers gave no value. The 10 chances that a precursor reacts at a collision were 4.2 decades off, too high in 8, which misses, and is no better than guessing one value for all (rev-vdW-DF2 was 4.0 decades off, too high in 8, and misses). About half of those references are our estimates from the dose that saturates a face, whereas the calculation is for its best site. The 12 chances that H₂ or CH₄ reacts at a collision with a metal were 1.6 decades off, too high in 12, which passes (rev-vdW-DF2 was 1.0 decades off, too high in 10, and passes). The 43 full layers' densities were 27% off, which misses. On metals the outcome was right for 42 of 43 molecules that react on heating, and 18 of 27 that leave whole, which misses. Another 5 of its slowest cases hadn't ended. No rate was checked for a precursor of Mo, Ru or Hf, on a native oxide, or for any precursor on a layer.", "In r²SCAN+rVV10, 39 bound states moved by 0.02 eV on average (1% of the binding), and by 0.2 eV at most. The tops of 34 fastest reactions moved by 0.11 eV (11% of the barrier): four were lower by 0.1 to 0.5 eV, and three were higher, the worst by 0.8 and 1.2 eV. Once a slower reaction's top fell by 0.5 eV, which made it the fastest. Both searches share their potentials and their rules for sites, so they can miss the same path.", "Outside the rates, energies are electronic ones, extrapolated to no smearing, with no zero-point, thermal or entropy terms and no spin–orbit coupling. They hold for this slab and coverage, and the slab's size wasn't varied for this case.", "The face is one ideal slab, without steps, defects or impurities other than any that its description names, and it carries one such molecule in each cell.", "These are calculated steps on ideal slabs, and no forecast of whether or where a film grows, even where the methods agree. A rule that we built on such steps called 22 of 50 published cases of selective deposition rightly (44%), where always saying “no selectivity” gets 25."], "doubts": ["Some of these results are doubtful; see the notes after them."], "binding": {"value": {"quantity": "adsorption energy, which is negative where it binds. With its sign turned it's the barrier to desorption, if none lies in the way of adsorption", "eV": {"r²SCAN+rVV10": -1.51, "HSE06-D3(BJ)": -1.72, "optB88-vdW": -1.51, "rev-vdW-DF2": -1.32}, "agreement": "The slab's 4 methods with dispersion agree on the sign, and span 0.40 eV, or 26% of r²SCAN+rVV10's value."}, "relaxed_poses_above_the_lowest_in_r²SCAN+rVV10_eV": "0.00 (it reacted), 0.00 (it reacted), 0.20 (it reacted), 0.26 (it reacted), 0.63 (it reacted), 0.68, 0.80. These are the relaxations' own energies, before any search for a lower magnetic state.", "held_by": "1 bond between its Mo and the face's N and 2 hydrogen bonds between its Cl and the face's H", "shortest_distances_Å": {"its Mo to the face's N": 2.46, "its Cl to the face's H": 2.46}, "its_most_stretched_bond": "Mo–Cl, by 5%", "states": {"the surface alone": {"bonded_neighbours_Å": {"N83": "H85 1.01, H84 1.01, Si55 1.74", "H84": "N83 1.01"}, "loewdin_charges_e": {"N83": -0.86, "H84": 0.33, "mean of all atoms": 0.04}, "gap_eV": {"r²SCAN+rVV10": 1.51, "HSE06-D3(BJ)": 1.96}, "band_edges_from_the_vacuum_eV": {"r²SCAN+rVV10": {"highest_filled": -4.52, "lowest_empty": -3.01}, "HSE06-D3(BJ)": {"highest_filled": -4.82, "lowest_empty": -2.86}}, "dipole_e_Å": 0.43}, "the free molecule": {"bonded_neighbours_Å": {"Mo89": "O90 1.65, Cl94 2.29, Cl91 2.29, Cl93 2.29, Cl92 2.29"}, "loewdin_charges_e": {"Mo89": 1.43, "mean of all atoms": 0.04}, "homo_lumo_gap_eV": {"r²SCAN+rVV10": 1.66, "HSE06-D3(BJ)": 2.49}}, "the bound molecule": {"bonded_neighbours_Å": {"N83": "H85 1.02, H84 1.02, Si55 1.78, Mo89 2.46", "H84": "N83 1.02", "Mo89": "O90 1.66, Cl94 2.34, Cl92 2.34, Cl93 2.41, Cl91 2.41, N83 2.46"}, "loewdin_charges_e": {"N83": -0.82, "H84": 0.33, "Mo89": 1.35, "mean of all atoms": 0.04}, "moments_muB": {"cell": 1.0, "Mo89": 0.73}, "gap_eV": {"r²SCAN+rVV10": 0.0, "HSE06-D3(BJ)": 0.0}, "dipole_e_Å": -0.67}}, "vibrations": {"method": "r²SCAN+rVV10, harmonic, with imaginary wavenumbers written as negative", "moving_atoms": "H2Cl4MoNO", "zero_point_energy_less_the_reactants_eV": 0.04, "wavenumbers_per_cm": [3484, 3408, 1557, 1026, 937, 878, 606, 481, 354, 337, 335, 269, 264, 220, 217, 185, 168, 166, 143, 125, 115, 100, 68, 64, 52, 35, 35]}, "positions_Å": "Si55 8.75 10.27 15.01; N83 8.54 10.47 16.77; H84 8.27 9.58 17.19; H85 9.44 10.71 17.20; Mo89 7.08 11.95 18.07; O90 6.02 13.01 18.79; Cl91 5.57 11.08 16.41; Cl92 6.73 9.97 19.27; Cl93 7.95 13.45 16.40; Cl94 9.06 12.29 19.27"}, "reactions": [{"sort": "a reaction in which the face's Si–Si bond parts", "equation": "MoOCl₄ → MoCl₄* + O*", "reacting_bonds": {"where_the_path's_search_began": "as in a pose that reacted while it was relaxed", "bonds_to_form": ["O90–Si49", "O90–Si52"], "bonds_to_break": ["Si49–Si52"], "bonds_free_to_break_or_stay": ["Mo89–O90"]}, "outcome": "One saddle was found on the path. The product has a lower form, which a learned potential found and DFT relaxed, and the way to it wasn't calculated. The reaction energy is that form's.", "values": [{"quantity": "barrier, from the bound molecule to the highest saddle", "eV": {"r²SCAN+rVV10": 0.94, "HSE06-D3(BJ)": 0.88, "optB88-vdW": 0.94, "rev-vdW-DF2": 0.96}, "agreement": "The slab's 4 methods with dispersion span 0.08 eV, or 9% of r²SCAN+rVV10's value."}, {"quantity": "energy of the highest saddle, from the reactants apart", "eV": {"r²SCAN+rVV10": -0.57, "HSE06-D3(BJ)": -0.84, "optB88-vdW": -0.57, "rev-vdW-DF2": -0.36}, "agreement": "The slab's 4 methods with dispersion agree on the sign, and span 0.48 eV, or 84% of r²SCAN+rVV10's value."}, {"quantity": "reaction energy with all the products on the surface, from the reactants apart", "eV": {"r²SCAN+rVV10": -3.13, "HSE06-D3(BJ)": -3.67, "optB88-vdW": -2.72, "rev-vdW-DF2": -2.43}, "agreement": "The slab's 4 methods with dispersion agree on the sign, and span 1.24 eV, or 40% of r²SCAN+rVV10's value."}], "notes": ["Where two minima follow each other on the path, the saddle between them wasn't located. They can differ in conformation or in bonding.", "HSE06-D3(BJ)'s values are less sure, since the program warned of the saddle (dispersion reference change)."], "states": [{"state": "the path's start", "is": "a minimum", "energy_eV": -1.21, "lengths_Å": {"O90–Si49": 3.09, "O90–Si52": 2.9, "Si49–Si52": 2.41, "Mo89–O90": 1.68}, "bonded_neighbours_Å": {"Si49": "N73 1.71, Si41 2.39, Si52 2.41, Si48 2.44", "Si52": "H80 1.48, Si44 2.35, Si43 2.37, Si49 2.41", "Mo89": "O90 1.68, Cl94 2.30, Cl91 2.30, Cl92 2.35, Cl93 2.41", "O90": "Mo89 1.68"}, "loewdin_charges_e": {"Si49": 0.57, "Si52": 0.16, "Mo89": 1.33, "O90": -0.44, "mean of all atoms": 0.04}, "moments_muB": {"cell": -1.0, "Mo89": -0.77}, "gap_eV": {"r²SCAN+rVV10": 0.0, "HSE06-D3(BJ)": 0.0}, "dipole_e_Å": -0.8}, {"state": "intermediate 1", "is": "a minimum", "energy_eV": -1.21, "lengths_Å": {"O90–Si49": 3.09, "O90–Si52": 2.92, "Si49–Si52": 2.43, "Mo89–O90": 1.68}}, {"state": "the saddle", "is": "a saddle", "energy_eV": -0.57, "lengths_Å": {"O90–Si49": 2.96, "O90–Si52": 1.85, "Si49–Si52": 2.83, "Mo89–O90": 1.77}, "angles_deg": {"Si52–Si49–O90": 37, "Mo89–O90–Si49": 144, "Si49–Si52–O90": 75, "Mo89–O90–Si52": 146}, "imaginary_wavenumber_per_cm": 77, "bonded_neighbours_Å": {"Si49": "N73 1.69, Si41 2.32, Si48 2.37, Si52 2.83", "Si52": "H80 1.50, O90 1.85, Si43 2.35, Si44 2.47, Si49 2.83", "Mo89": "O90 1.77, Cl94 2.26, Cl91 2.28, Cl93 2.36, Cl92 2.37", "O90": "Mo89 1.77, Si52 1.85"}, "loewdin_charges_e": {"Si49": 0.58, "Si52": 0.42, "Mo89": 1.32, "O90": -0.55, "mean of all atoms": 0.04}, "moments_muB": {"cell": 2.0, "Mo89": 0.94, "Si52": 0.16, "Si49": 0.15, "Si44": 0.12}, "gap_eV": {"r²SCAN+rVV10": 0.34, "HSE06-D3(BJ)": 0.75}, "dipole_e_Å": -0.31}, {"state": "the path's end", "is": "a minimum", "energy_eV": -2.92, "lengths_Å": {"O90–Si49": 1.71, "O90–Si52": 1.72, "Si49–Si52": 3.12, "Mo89–O90": 2.27}, "bonded_neighbours_Å": {"Si49": "O90 1.71, N73 1.80, Si48 2.37, Si41 2.37", "Si52": "H80 1.48, O90 1.72, Si44 2.34, Si43 2.34", "Mo89": "Cl91 2.25, Cl94 2.29, Cl92 2.35, Cl93 2.36, O90 2.27, N73 2.28", "O90": "Si49 1.71, Si52 1.72, Mo89 2.27"}, "loewdin_charges_e": {"Si49": 0.9, "Si52": 0.66, "Mo89": 1.19, "O90": -0.76, "mean of all atoms": 0.04}, "moments_muB": {"cell": 2.0, "Mo89": 1.59, "Cl93": 0.11}, "gap_eV": {"r²SCAN+rVV10": 0.4, "HSE06-D3(BJ)": 1.1}, "dipole_e_Å": -0.4, "other_bonds_since_the_reactants": "N73–Mo89 formed"}, {"state": "the settled product", "bonded_neighbours_Å": {"Si49": "O90 1.64, N73 1.80, Si48 2.35, Si41 2.35", "Si52": "H80 1.49, O90 1.66, Si43 2.35, Si44 2.36", "Mo89": "Cl92 2.26, Cl91 2.27, Cl93 2.27, Cl94 2.29, N73 2.34", "O90": "Si49 1.64, Si52 1.66"}, "loewdin_charges_e": {"Si49": 0.97, "Si52": 0.72, "Mo89": 1.14, "O90": -0.79, "mean of all atoms": 0.04}, "moments_muB": {"cell": 2.0, "Mo89": 1.59, "Cl94": 0.16}, "gap_eV": {"r²SCAN+rVV10": 0.92, "HSE06-D3(BJ)": 1.57}, "dipole_e_Å": -0.36}], "vibrations_at_its_top": {"method": "r²SCAN+rVV10, harmonic, with imaginary wavenumbers written as negative", "moving_atoms": "HCl4MoOSi2", "zero_point_energy_less_the_reactants_eV": -0.02, "wavenumbers_per_cm": [2076, 872, 645, 566, 554, 420, 405, 388, 339, 335, 311, 292, 256, 214, 203, 184, 168, 164, 148, 122, 77, 61, 48, 40, 33, 27, -75]}, "positions_Å": {"the saddle": "Si41 4.22 6.79 13.62; Si43 3.99 1.37 13.70; Si44 6.66 4.18 13.73; Si48 1.45 3.97 13.79; Si49 3.21 5.12 14.89; Si52 5.02 2.95 15.10; N73 2.93 5.75 16.43; H80 6.15 2.30 15.85; Mo89 3.84 2.20 18.28; O90 3.98 2.85 16.64; Cl91 2.36 0.61 18.99; Cl92 2.25 3.79 18.99; Cl93 5.35 0.45 17.81; Cl94 5.34 3.07 19.72", "the settled product": "Si41 4.17 6.79 13.79; Si43 4.03 1.37 13.71; Si44 6.75 4.14 13.75; Si48 1.38 4.00 13.71; Si49 2.98 5.15 14.99; Si52 5.16 2.95 15.02; N73 2.16 5.87 16.42; H80 5.77 2.34 16.23; Mo89 2.91 6.26 18.59; O90 4.00 4.00 15.57; Cl91 2.53 8.42 18.00; Cl92 4.95 5.41 18.10; Cl93 1.22 4.84 19.11; Cl94 3.44 6.76 20.77"}}, {"sort": "exchange of its Cl with the face's N–H", "equation": "N–H* + MoOCl₄ → N–MoOCl₃* + HCl", "reacting_bonds": {"where_the_path's_search_began": "at an NH₂ bonded to one Si, with the proton brought to an NH₂ bonded to one Si", "bonds_to_form": ["Mo89–N86"], "bonds_to_break": ["N86–H87", "Mo89–Cl91"], "pairs_that_the_search_drew_together": ["H87–Cl91", "H87–N83"]}, "outcome": "Two saddles were found on the path.", "doubts": ["Some of these results are doubtful; see the notes after them."], "values": [{"quantity": "barrier, from the bound molecule to the highest saddle", "eV": {"r²SCAN+rVV10": 0.76, "HSE06-D3(BJ)": 0.9, "optB88-vdW": 0.68, "rev-vdW-DF2": 0.62}, "agreement": "The slab's 4 methods with dispersion span 0.28 eV, or 37% of r²SCAN+rVV10's value."}, {"quantity": "energy of the highest saddle, from the reactants apart", "eV": {"r²SCAN+rVV10": -0.75, "HSE06-D3(BJ)": -0.82, "optB88-vdW": -0.83, "rev-vdW-DF2": -0.7}, "agreement": "The slab's 4 methods with dispersion agree on the sign, and span 0.13 eV, or 17% of r²SCAN+rVV10's value."}, {"quantity": "reaction energy with all the products on the surface, from the reactants apart", "eV": {"r²SCAN+rVV10": -1.56, "HSE06-D3(BJ)": -1.86, "optB88-vdW": -1.65, "rev-vdW-DF2": -1.52}, "agreement": "The slab's 4 methods with dispersion agree on the sign, and span 0.34 eV, or 22% of r²SCAN+rVV10's value."}, {"quantity": "reaction energy with the by-product in the gas, from the reactants apart", "eV": {"r²SCAN+rVV10": -0.36, "HSE06-D3(BJ)": -0.54, "optB88-vdW": -0.47, "rev-vdW-DF2": -0.36}, "agreement": "The slab's 4 methods with dispersion agree on the sign, and span 0.18 eV, or 50% of r²SCAN+rVV10's value."}, {"quantity": "desorption energy of the by-product, which includes the surface's relaxation afterwards, with no barrier searched for", "eV": {"r²SCAN+rVV10": 1.21, "HSE06-D3(BJ)": 1.33, "optB88-vdW": 1.18, "rev-vdW-DF2": 1.17}, "agreement": "The slab's 4 methods with dispersion agree on the sign, and span 0.16 eV, or 13% of r²SCAN+rVV10's value."}], "notes": ["HSE06-D3(BJ)'s values are less sure, since the program warned of the path's start (gap may close)."], "states": [{"state": "saddle 1", "is": "a saddle", "energy_eV": -0.75, "lengths_Å": {"Mo89–N86": 2.1, "N86–H87": 1.35, "Mo89–Cl91": 2.48, "H87–Cl91": 2.9, "H87–N83": 1.28}, "angles_deg": {"H87–N86–Mo89": 110, "Cl91–Mo89–N86": 77}, "imaginary_wavenumber_per_cm": 1144, "bonded_neighbours_Å": {"N83": "H84 1.02, H85 1.02, H87 1.28, Si55 1.84", "N86": "H88 1.02, H87 1.35, Si56 1.77, Mo89 2.10", "H87": "N83 1.28, N86 1.35", "Mo89": "O90 1.69, N86 2.10, Cl94 2.28, Cl93 2.32, Cl92 2.43, Cl91 2.48", "Cl91": "Mo89 2.48"}, "loewdin_charges_e": {"N83": -0.69, "N86": -0.77, "H87": 0.3, "Mo89": 1.44, "Cl91": -0.48, "mean of all atoms": 0.04}, "gap_eV": {"r²SCAN+rVV10": 0.31, "HSE06-D3(BJ)": 0.6}, "dipole_e_Å": -0.54}, {"state": "the path's end", "is": "a minimum", "energy_eV": -1.56, "lengths_Å": {"Mo89–N86": 1.88, "N86–H87": 3.75, "Mo89–Cl91": 4.1, "H87–Cl91": 3.33, "H87–N83": 1.03}, "bonded_neighbours_Å": {"N83": "H87 1.03, H84 1.03, H85 1.05, Si55 1.87", "N86": "H88 1.07, Si56 1.76, Mo89 1.88", "H87": "N83 1.03", "Mo89": "O90 1.66, N86 1.88, Cl94 2.31, Cl92 2.33, Cl93 2.43", "Cl91": "none"}, "loewdin_charges_e": {"N83": -0.63, "N86": -0.68, "H87": 0.35, "Mo89": 1.47, "Cl91": -0.56, "mean of all atoms": 0.04}, "gap_eV": {"r²SCAN+rVV10": 0.71, "HSE06-D3(BJ)": 1.15}, "dipole_e_Å": -0.43}, {"state": "the surface after the step", "is": "a minimum", "lengths_Å": {"Mo89–N86": 1.93}, "bonded_neighbours_Å": {"N83": "H85 1.01, H84 1.01, Si55 1.73", "N86": "H88 1.02, Si56 1.76, Mo89 1.93", "Mo89": "O90 1.67, N86 1.93, Cl94 2.30, Cl93 2.33, Cl92 2.36"}, "loewdin_charges_e": {"N83": -0.85, "N86": -0.72, "Mo89": 1.44, "mean of all atoms": 0.04}, "gap_eV": {"r²SCAN+rVV10": 0.41, "HSE06-D3(BJ)": 0.73}, "band_edges_from_the_vacuum_eV": {"r²SCAN+rVV10": {"highest_filled": -5.78, "lowest_empty": -5.37}, "HSE06-D3(BJ)": {"highest_filled": -5.97, "lowest_empty": -5.24}}, "dipole_e_Å": -0.37}], "notes_on_the_results": {"doubts": ["At its path's end the HCl has given its proton to another atom, so its desorption energy includes its forming again.", "A lower electronic state turned up at the path's start, and was relaxed there. The path itself was followed in a higher one."]}}, {"sort": "a swap of its Cl for the hydrogen of the face's Si–H", "equation": "Si–H* + MoOCl₄ → Si–Cl* + MoHOCl₃", "reacting_bonds": {"where_the_path's_search_began": "at a SiH bonded to three Si", "bonds_to_form": ["Si52–Cl92", "Mo89–H80"], "bonds_to_break": ["Si52–H80"], "bonds_free_to_break_or_stay": ["Mo89–Cl92"]}, "outcome": "Two saddles were found on the path. DFT relaxed another start at this site to a minimum with the by-product still adsorbed, and that gives the products on the surface. No way to it was joined.", "values": [{"quantity": "barrier, from the bound molecule to the highest saddle", "eV": {"r²SCAN+rVV10": 0.95, "HSE06-D3(BJ)": 1.0, "optB88-vdW": 0.86, "rev-vdW-DF2": 0.85}, "agreement": "The slab's 4 methods with dispersion span 0.15 eV, or 16% of r²SCAN+rVV10's value."}, {"quantity": "energy of the highest saddle, from the reactants apart", "eV": {"r²SCAN+rVV10": -0.56, "HSE06-D3(BJ)": -0.71, "optB88-vdW": -0.65, "rev-vdW-DF2": -0.47}, "agreement": "The slab's 4 methods with dispersion agree on the sign, and span 0.24 eV, or 43% of r²SCAN+rVV10's value."}, {"quantity": "reaction energy with all the products on the surface, from the reactants apart", "eV": {"r²SCAN+rVV10": -1.34, "HSE06-D3(BJ)": -1.56, "optB88-vdW": -1.42, "rev-vdW-DF2": -1.25}, "agreement": "The slab's 4 methods with dispersion agree on the sign, and span 0.31 eV, or 23% of r²SCAN+rVV10's value."}, {"quantity": "reaction energy with the by-product in the gas, from the reactants apart", "eV": {"r²SCAN+rVV10": -0.33, "HSE06-D3(BJ)": -0.54, "optB88-vdW": -0.33, "rev-vdW-DF2": -0.33}, "agreement": "The slab's 4 methods with dispersion agree on the sign, and span 0.21 eV, or 64% of r²SCAN+rVV10's value."}, {"quantity": "desorption energy of the by-product, which includes the surface's relaxation afterwards, with no barrier searched for", "eV": {"r²SCAN+rVV10": 1.01, "HSE06-D3(BJ)": 1.02, "optB88-vdW": 1.09, "rev-vdW-DF2": 0.92}, "agreement": "The slab's 4 methods with dispersion agree on the sign, and span 0.17 eV, or 17% of r²SCAN+rVV10's value."}], "notes": ["HSE06-D3(BJ)'s values are less sure, since the program warned of saddle 2 and the path's end (excitonic instability, uneven filling, gap may close, unstable filling)."], "states": [{"state": "saddle 2", "is": "a saddle", "energy_eV": -0.56, "lengths_Å": {"Si52–Cl92": 2.17, "Mo89–H80": 1.77, "Si52–H80": 2.15, "Mo89–Cl92": 2.93}, "angles_deg": {"H80–Si52–Cl92": 75, "Mo89–Cl92–Si52": 88, "Si52–H80–Mo89": 131, "Cl92–Mo89–H80": 62}, "imaginary_wavenumber_per_cm": 80, "bonded_neighbours_Å": {"Si52": "Cl92 2.17, Si44 2.36, Si43 2.37, Si49 2.48", "H80": "Mo89 1.77", "Mo89": "O90 1.66, H80 1.77, Cl93 2.32, Cl91 2.34, Cl94 2.39, Cl92 2.93", "Cl92": "Si52 2.17, Mo89 2.93"}, "loewdin_charges_e": {"Si52": 0.34, "H80": -0.22, "Mo89": 1.28, "Cl92": -0.25, "mean of all atoms": 0.04}, "moments_muB": {"cell": -1.0, "Mo89": -0.64}, "gap_eV": {"r²SCAN+rVV10": 0.0, "HSE06-D3(BJ)": 0.0}, "dipole_e_Å": -0.63}, {"state": "the surface after the step", "is": "a minimum", "lengths_Å": {"Si52–Cl92": 2.12}, "bonded_neighbours_Å": {"Si52": "Cl92 2.12, Si44 2.35, Si43 2.35, Si49 2.41", "Cl92": "Si52 2.12"}, "loewdin_charges_e": {"Si52": 0.33, "Cl92": -0.28, "mean of all atoms": 0.04}, "gap_eV": {"r²SCAN+rVV10": 1.5, "HSE06-D3(BJ)": 1.94}, "band_edges_from_the_vacuum_eV": {"r²SCAN+rVV10": {"highest_filled": -4.56, "lowest_empty": -3.06}, "HSE06-D3(BJ)": {"highest_filled": -4.86, "lowest_empty": -2.92}}, "dipole_e_Å": 0.41}, {"state": "the products together on the surface", "bonded_neighbours_Å": {"Si52": "Cl92 2.10, Si43 2.35, Si44 2.35, Si49 2.43", "H80": "Mo89 1.70", "Mo89": "O90 1.66, H80 1.70, Cl93 2.31, Cl94 2.33, Cl91 2.35, N83 2.52", "Cl92": "Si52 2.10"}, "loewdin_charges_e": {"Si52": 0.31, "H80": -0.16, "Mo89": 1.33, "Cl92": -0.25, "mean of all atoms": 0.04}, "moments_muB": {"cell": 0.0, "Mo89": -0.24}, "gap_eV": {"r²SCAN+rVV10": 0.01, "HSE06-D3(BJ)": 0.09}, "dipole_e_Å": -0.42}]}, {"sort": "addition of the face's Si–H to its oxo ligand", "equation": "Si–H* + MoOCl₄ → Si–(MoOCl₄·H)*", "reacting_bonds": {"where_the_path's_search_began": "at a SiH bonded to three Si, with that group's own hydrogen", "bonds_to_form": ["H80–Mo89", "O90–Si52"], "bonds_to_break": ["Si52–H80"]}, "outcome": "One saddle was found on the path. DFT relaxed another start to a lower form of the product than the path's end, and that gives the reaction energy. No way to it was joined.", "values": [{"quantity": "barrier, from the bound molecule to the highest saddle", "eV": {"r²SCAN+rVV10": 1.04, "HSE06-D3(BJ)": 1.1, "optB88-vdW": 1.0, "rev-vdW-DF2": 1.0}, "agreement": "The slab's 4 methods with dispersion span 0.10 eV, or 10% of r²SCAN+rVV10's value."}, {"quantity": "energy of the highest saddle, from the reactants apart", "eV": {"r²SCAN+rVV10": -0.47, "HSE06-D3(BJ)": -0.61, "optB88-vdW": -0.51, "rev-vdW-DF2": -0.32}, "agreement": "The slab's 4 methods with dispersion agree on the sign, and span 0.29 eV, or 62% of r²SCAN+rVV10's value."}, {"quantity": "reaction energy with all the products on the surface, from the reactants apart", "eV": {"r²SCAN+rVV10": -1.09, "HSE06-D3(BJ)": -1.27, "optB88-vdW": -1.11, "rev-vdW-DF2": -0.98}, "agreement": "The slab's 4 methods with dispersion agree on the sign, and span 0.29 eV, or 27% of r²SCAN+rVV10's value."}], "notes": ["HSE06-D3(BJ)'s values are less sure, since the program warned of the saddle (dispersion reference change)."], "states": [{"state": "the saddle", "is": "a saddle", "energy_eV": -0.47, "lengths_Å": {"H80–Mo89": 1.93, "O90–Si52": 2.18, "Si52–H80": 1.57}, "angles_deg": {"Si52–H80–Mo89": 111, "H80–Si52–O90": 73}, "imaginary_wavenumber_per_cm": 174, "bonded_neighbours_Å": {"Si52": "H80 1.57, O90 2.18, Si43 2.36, Si44 2.39, Si49 2.43", "H80": "Si52 1.57, Mo89 1.93", "Mo89": "O90 1.75, H80 1.93, Cl93 2.28, Cl92 2.37, Cl91 2.38, Cl94 2.38", "O90": "Mo89 1.75, Si52 2.18"}, "loewdin_charges_e": {"Si52": 0.35, "H80": -0.12, "Mo89": 1.27, "O90": -0.51, "mean of all atoms": 0.04}, "moments_muB": {"cell": -1.0, "Mo89": -0.79}, "gap_eV": {"r²SCAN+rVV10": 0.0, "HSE06-D3(BJ)": 0.0}, "dipole_e_Å": -0.68}, {"state": "the products together on the surface", "bonded_neighbours_Å": {"Si52": "O90 1.68, Si44 2.34, Si43 2.35, Si49 2.38", "H80": "Mo89 1.65", "Mo89": "H80 1.65, O90 1.83, Cl92 2.30, Cl93 2.30, Cl94 2.39, Cl91 2.44, N73 2.41", "O90": "Si52 1.68, Mo89 1.83"}, "loewdin_charges_e": {"Si52": 0.53, "H80": -0.03, "Mo89": 1.25, "O90": -0.58, "mean of all atoms": 0.04}, "gap_eV": {"r²SCAN+rVV10": 0.63, "HSE06-D3(BJ)": 1.15}, "dipole_e_Å": -0.55}]}, {"sort": "exchange of its Cl with the face's Si–H", "equation": "Si–H* + MoOCl₄ → Si–MoOCl₃* + HCl", "reacting_bonds": {"where_the_path's_search_began": "at a SiH bonded to three Si, with that group's own hydrogen", "bonds_to_form": ["Mo89–Si52"], "bonds_to_break": ["Si52–H80", "Mo89–Cl91"], "pairs_that_the_search_drew_together": ["H80–Cl91"]}, "outcome": "One saddle was found on the path.", "values": [{"quantity": "barrier, from the bound molecule to the highest saddle", "eV": {"r²SCAN+rVV10": 1.07, "HSE06-D3(BJ)": 1.07, "optB88-vdW": 1.09, "rev-vdW-DF2": 1.03}, "agreement": "The slab's 4 methods with dispersion span 0.06 eV, or 6% of r²SCAN+rVV10's value."}, {"quantity": "energy of the highest saddle, from the reactants apart", "eV": {"r²SCAN+rVV10": -0.44, "HSE06-D3(BJ)": -0.64, "optB88-vdW": -0.42, "rev-vdW-DF2": -0.29}, "agreement": "The slab's 4 methods with dispersion agree on the sign, and span 0.35 eV, or 80% of r²SCAN+rVV10's value."}, {"quantity": "reaction energy with all the products on the surface, from the reactants apart", "eV": {"r²SCAN+rVV10": -0.76, "HSE06-D3(BJ)": -1.09, "optB88-vdW": -0.73, "rev-vdW-DF2": -0.57}, "agreement": "The slab's 4 methods with dispersion agree on the sign, and span 0.52 eV, or 68% of r²SCAN+rVV10's value."}, {"quantity": "reaction energy with the by-product in the gas, from the reactants apart", "eV": {"r²SCAN+rVV10": -0.62, "HSE06-D3(BJ)": -0.99, "optB88-vdW": -0.6, "rev-vdW-DF2": -0.49}, "agreement": "The slab's 4 methods with dispersion agree on the sign, and span 0.50 eV, or 81% of r²SCAN+rVV10's value."}, {"quantity": "desorption energy of the by-product, which includes the surface's relaxation afterwards, with no barrier searched for", "eV": {"r²SCAN+rVV10": 0.14, "HSE06-D3(BJ)": 0.1, "optB88-vdW": 0.13, "rev-vdW-DF2": 0.08}, "agreement": "The slab's 4 methods with dispersion agree on the sign, and span 0.06 eV, or 43% of r²SCAN+rVV10's value."}], "states": [{"state": "the saddle", "is": "a saddle", "energy_eV": -0.44, "lengths_Å": {"Mo89–Si52": 2.73, "Si52–H80": 1.83, "Mo89–Cl91": 2.95, "H80–Cl91": 1.58}, "angles_deg": {"H80–Si52–Mo89": 51, "Cl91–Mo89–Si52": 73}, "imaginary_wavenumber_per_cm": 545, "bonded_neighbours_Å": {"Si52": "H80 1.83, Si44 2.36, Si43 2.37, Si49 2.44, Mo89 2.73", "H80": "Cl91 1.58, Si52 1.83, Mo89 2.11", "Mo89": "O90 1.67, H80 2.11, Cl94 2.30, Cl92 2.37, Cl93 2.38, Cl91 2.95, Si52 2.73", "Cl91": "H80 1.58, Mo89 2.95"}, "loewdin_charges_e": {"Si52": -0.08, "H80": 0.1, "Mo89": 1.24, "Cl91": -0.35, "mean of all atoms": 0.04}, "moments_muB": {"cell": -1.0, "Mo89": -0.81}, "gap_eV": {"r²SCAN+rVV10": 0.0, "HSE06-D3(BJ)": 0.0}, "dipole_e_Å": -0.53}, {"state": "the path's end", "is": "a minimum", "energy_eV": -0.76, "lengths_Å": {"Mo89–Si52": 2.61, "Si52–H80": 3.48, "Mo89–Cl91": 3.36, "H80–Cl91": 1.31}, "bonded_neighbours_Å": {"Si52": "Si44 2.37, Si43 2.37, Si49 2.43, Mo89 2.61", "H80": "Cl91 1.31", "Mo89": "O90 1.67, Cl94 2.34, Cl93 2.37, Cl92 2.39, Si52 2.61", "Cl91": "H80 1.31"}, "loewdin_charges_e": {"Si52": -0.14, "H80": 0.24, "Mo89": 1.2, "Cl91": -0.17, "mean of all atoms": 0.04}, "moments_muB": {"cell": -1.0, "Mo89": -0.83}, "gap_eV": {"r²SCAN+rVV10": 0.0, "HSE06-D3(BJ)": 0.0}, "dipole_e_Å": -0.39}, {"state": "the surface after the step", "is": "a minimum", "lengths_Å": {"Mo89–Si52": 2.55}, "bonded_neighbours_Å": {"Si52": "Si44 2.36, Si43 2.37, Si49 2.42, Mo89 2.55", "Mo89": "O90 1.66, Cl94 2.36, Cl92 2.37, Cl93 2.38, Si52 2.55"}, "loewdin_charges_e": {"Si52": -0.11, "Mo89": 1.19, "mean of all atoms": 0.04}, "moments_muB": {"cell": 1.0, "Mo89": 0.84}, "gap_eV": {"r²SCAN+rVV10": 0.0, "HSE06-D3(BJ)": 0.0}, "dipole_e_Å": -0.33}]}], "other_sorts_that_were_searched": [{"sort": "addition of the face's N–H to its oxo ligand", "equation": "N–H* + MoOCl₄ → N–MoCl₄(OH)*", "outcome": "The potential ranked it behind those above, so DFT didn't follow it."}], "rates": {"about": "Rates are by transition-state theory, from each named method's energies on r²SCAN+rVV10's structures, with a value for each temperature. The spread is the range of the methods' logarithms. rev-vdW-DF2 and optB88-vdW are close kin, so their agreement shows little. Gases are ideal, with their translation, rigid rotation, symmetry number and spin. Calculated vibrations are r²SCAN+rVV10's harmonic ones, of the whole molecule and of the surface's light atoms that it engages. A small imaginary one counts as real, and any under 50 cm⁻¹ is raised to that. Estimated vibrations come from a rule of ours, which turns a gas's rigid motions into soft vibrations and is fitted to calculated ones, so their prefactors are only typical ones. On 919 calculated states, most of them outside that fit, it misses the free energy's thermal part by 12% on average (about 13-fold in a rate at 280 °C), and by far more with bulky ligands, so it's shifted to match a like calculated state where there is one. Every site is taken to cover 0.2 nm², to match the calculated one, to ignore its neighbours and to trap each molecule that strikes it while it's empty. Desorption follows from that by detailed balance. “At once” marks a constant over kT/h, about 10¹³ s⁻¹, where this theory fails and no spread is given. A reaction's rate is how fast an unreacted site is converted for good, if that were its only reaction. A product can fall back until its by-product leaves, or until a further step uses it up, which is assumed to take a second. Only the time that a site spends unreacted is counted, so a rate can exceed that step's. The rate includes the wait for a molecule, so it can't exceed the collisions, and methods that all reach that limit may still differ on the barrier. Tunnelling, other conformers and a weakly bound molecule's free gliding are left out, so the spread isn't the whole error. These are single steps on an ideal face, and not rates of growth.", "celsius": [150, 250, 350, 450], "gas_pressure_Pa": 10, "log10_collisions_with_a_site_per_second": [4.2, 4.2, 4.1, 4.1], "the_whole_molecule": {"vibrations": "calculated", "entropy_of_adsorption_J_per_mol_K_at_250_C_and_1_bar": -177, "desorption": {"log10_prefactor_per_second_at_250_C": 17.2, "arrhenius_activation_energy_eV_at_250_C": {"r²SCAN+rVV10": 1.4, "rev-vdW-DF2": 1.21, "optB88-vdW": 1.4, "HSE06-D3(BJ)": 1.6}, "log10_rate_constant_per_second": {"r²SCAN+rVV10": [0.5, 3.7, 5.9, 7.4], "rev-vdW-DF2": [2.7, 5.5, 7.4, 8.7], "optB88-vdW": [0.5, 3.7, 5.9, 7.4], "HSE06-D3(BJ)": [-1.9, 1.7, 4.2, 6.0], "spread": [4.6, 3.8, 3.2, 2.7]}}, "log10_share_of_sites_taken_if_it_did_not_react": {"r²SCAN+rVV10": [0.0, -0.1, -1.8, -3.3], "rev-vdW-DF2": [0.0, -1.4, -3.2, -4.6], "optB88-vdW": [0.0, -0.1, -1.7, -3.3], "HSE06-D3(BJ)": [0.0, 0.0, -0.3, -1.9], "spread": [0.0, 1.4, 2.9, 2.7]}}, "reactions": [{"equation": "MoOCl₄ → MoCl₄* + O*", "vibrations": "calculated and estimated", "over_its_transition_state_from_the_bound_molecule": {"log10_prefactor_per_second_at_250_C": 13.9, "arrhenius_activation_energy_eV_at_250_C": {"r²SCAN+rVV10": 0.92, "rev-vdW-DF2": 0.94, "optB88-vdW": 0.92, "HSE06-D3(BJ)": 0.86}, "log10_rate_constant_per_second": {"r²SCAN+rVV10": [3.0, 5.1, 6.5, 7.5], "rev-vdW-DF2": [2.7, 4.8, 6.3, 7.3], "optB88-vdW": [2.9, 5.0, 6.5, 7.5], "HSE06-D3(BJ)": [3.7, 5.6, 7.0, 7.9], "spread": [1.0, 0.8, 0.7, 0.6]}}, "log10_reverse_rate_constant_per_second": {"r²SCAN+rVV10": [-17.8, -11.9, -7.9, -5.0], "rev-vdW-DF2": [-12.1, -7.3, -4.0, -1.6], "optB88-vdW": [-13.0, -8.0, -4.6, -2.2], "HSE06-D3(BJ)": [-21.1, -14.6, -10.2, -6.9], "spread": [9.0, 7.3, 6.2, 5.3]}, "log10_chance_that_a_colliding_molecule_reacts_before_it_leaves": {"r²SCAN+rVV10": [0.0, 0.0, -0.1, -0.2], "rev-vdW-DF2": [-0.3, -0.8, -1.1, -1.4], "optB88-vdW": [0.0, 0.0, -0.1, -0.3], "HSE06-D3(BJ)": [0.0, 0.0, 0.0, 0.0], "spread": [0.3, 0.8, 1.1, 1.4]}, "log10_rate_per_site_per_second_if_it_were_the_only_reaction": {"r²SCAN+rVV10": [2.9, 4.1, 4.0, 3.8], "rev-vdW-DF2": [2.6, 3.4, 3.0, 2.7], "optB88-vdW": [2.9, 4.1, 4.0, 3.8], "HSE06-D3(BJ)": [3.6, 4.1, 4.1, 4.1], "spread": [1.0, 0.7, 1.1, 1.4]}}, {"equation": "N–H* + MoOCl₄ → N–MoOCl₃* + HCl", "vibrations": "calculated", "over_its_transition_state_from_the_bound_molecule": {"log10_prefactor_per_second_at_250_C": 11.4, "arrhenius_activation_energy_eV_at_250_C": {"r²SCAN+rVV10": 0.66, "rev-vdW-DF2": 0.52, "optB88-vdW": 0.58, "HSE06-D3(BJ)": 0.8}, "log10_rate_constant_per_second": {"r²SCAN+rVV10": [3.5, 5.0, 6.1, 6.8], "rev-vdW-DF2": [5.1, 6.3, 7.1, 7.7], "optB88-vdW": [4.4, 5.8, 6.7, 7.3], "HSE06-D3(BJ)": [1.9, 3.7, 4.9, 5.8], "spread": [3.2, 2.6, 2.2, 1.9]}}, "log10_reverse_rate_constant_per_second": {"r²SCAN+rVV10": [3.7, 5.4, 6.6, 7.4], "rev-vdW-DF2": [3.6, 5.3, 6.5, 7.4], "optB88-vdW": [3.6, 5.3, 6.5, 7.4], "HSE06-D3(BJ)": [0.9, 3.2, 4.7, 5.8], "spread": [2.8, 2.2, 1.9, 1.6]}, "desorption_of_its_by_product": {"log10_prefactor_per_second_at_250_C": 17.0, "arrhenius_activation_energy_eV_at_250_C": {"r²SCAN+rVV10": 1.07, "rev-vdW-DF2": 1.03, "optB88-vdW": 1.05, "HSE06-D3(BJ)": 1.19}, "log10_rate_constant_per_second": {"r²SCAN+rVV10": [4.2, 6.6, 8.3, 9.5], "rev-vdW-DF2": [4.7, 7.1, 8.6, 9.8], "optB88-vdW": [4.5, 6.9, 8.5, 9.7], "HSE06-D3(BJ)": [2.8, 5.5, 7.3, 8.7], "spread": [1.9, 1.6, 1.3, 1.1]}}, "log10_chance_that_a_colliding_molecule_reacts_before_it_leaves": {"r²SCAN+rVV10": [0.0, 0.0, -0.2, -0.7], "rev-vdW-DF2": [0.0, -0.1, -0.4, -1.0], "optB88-vdW": [0.0, 0.0, -0.1, -0.3], "HSE06-D3(BJ)": [0.0, 0.0, -0.1, -0.4], "spread": [0.0, 0.1, 0.3, 0.7]}, "log10_rate_per_site_per_second_if_it_were_the_only_reaction": {"r²SCAN+rVV10": [3.4, 4.1, 3.9, 3.4], "rev-vdW-DF2": [4.2, 4.1, 3.7, 3.1], "optB88-vdW": [4.0, 4.1, 4.1, 3.8], "HSE06-D3(BJ)": [1.8, 3.6, 4.0, 3.7], "spread": [2.4, 0.5, 0.4, 0.7]}}, {"equation": "Si–H* + MoOCl₄ → Si–Cl* + MoHOCl₃", "vibrations": "calculated and estimated", "over_its_transition_state_from_the_bound_molecule": {"log10_prefactor_per_second_at_250_C": 13.2, "log10_rate_constant_per_second": {"r²SCAN+rVV10": [2.3, 4.3, 5.8, 6.8], "rev-vdW-DF2": [3.5, 5.3, 6.6, 7.5], "optB88-vdW": [3.4, 5.2, 6.5, 7.5], "HSE06-D3(BJ)": [1.7, 3.9, 5.4, 6.5], "spread": [1.8, 1.4, 1.2, 1.0]}}, "log10_rate_per_site_per_second_if_it_were_the_only_reaction": {"r²SCAN+rVV10": [2.2, 3.9, 3.8, 3.4], "rev-vdW-DF2": [3.4, 3.8, 3.3, 2.9], "optB88-vdW": [3.3, 4.1, 4.0, 3.8], "HSE06-D3(BJ)": [1.7, 3.7, 4.1, 4.0], "spread": [1.7, 0.4, 0.8, 1.1]}}, {"equation": "Si–H* + MoOCl₄ → Si–(MoOCl₄·H)*", "note": "By r²SCAN+rVV10 at 150 °C its product mostly falls back, so its rate rests on the assumed further step, and would be higher if that is quicker.", "vibrations": "calculated and estimated", "over_its_transition_state_from_the_bound_molecule": {"log10_prefactor_per_second_at_250_C": 11.7, "log10_rate_constant_per_second": {"r²SCAN+rVV10": [-0.2, 2.0, 3.6, 4.7], "rev-vdW-DF2": [0.3, 2.5, 3.9, 5.0], "optB88-vdW": [0.3, 2.5, 4.0, 5.0], "HSE06-D3(BJ)": [-0.9, 1.5, 3.1, 4.3], "spread": [1.2, 1.0, 0.9, 0.7]}}, "log10_rate_per_site_per_second_if_it_were_the_only_reaction": {"r²SCAN+rVV10": [-6.7, -5.9, -6.8, -7.9], "rev-vdW-DF2": [-5.9, -6.4, -7.7, -8.7], "optB88-vdW": [-6.6, -5.7, -6.7, -7.8], "HSE06-D3(BJ)": [-7.1, -6.0, -5.6, -6.6], "spread": [1.2, 0.7, 2.1, 2.1]}}, {"equation": "Si–H* + MoOCl₄ → Si–MoOCl₃* + HCl", "vibrations": "calculated and estimated", "over_its_transition_state_from_the_bound_molecule": {"log10_prefactor_per_second_at_250_C": 11.7, "log10_rate_constant_per_second": {"r²SCAN+rVV10": [0.1, 2.3, 3.8, 4.9], "rev-vdW-DF2": [0.5, 2.7, 4.1, 5.2], "optB88-vdW": [-0.1, 2.2, 3.7, 4.8], "HSE06-D3(BJ)": [0.1, 2.3, 3.8, 4.9], "spread": [0.6, 0.5, 0.4, 0.4]}}, "log10_rate_per_site_per_second_if_it_were_the_only_reaction": {"r²SCAN+rVV10": [0.1, 2.2, 2.1, 1.6], "rev-vdW-DF2": [0.5, 1.3, 0.9, 0.6], "optB88-vdW": [-0.1, 2.0, 1.9, 1.5], "HSE06-D3(BJ)": [0.1, 2.3, 3.4, 3.0], "spread": [0.6, 1.0, 2.5, 2.4]}}]}, "notes_on_the_results": {"doubts": ["In r²SCAN+rVV10 the bound molecule closes the slab's gap, so part of an electron has probably moved between them, and the binding may depend more than usual on the cell and the functional.", "D3's coefficients for Mo switch near these structures, by a step of about 0.09 eV for each such atom, so HSE06-D3(BJ)'s values are less sure."]}, "run_times": ["placing of the adsorbate's starts, by geometry alone: 2 s on 4 vCPUs (AMD EPYC).", "relaxations with a learned potential, and not DFT, 2 runs (94 atoms): 1 to 41 s each on one shared H100.", "anneals by molecular dynamics, and relaxations with a learned potential, and not DFT, 6 runs (88 to 94 atoms): 18 to 73 s each on one shared H100.", "search for poses with the learned potential PET-MAD-S 1.6.0 and D3 (94 atoms): 764 s on 16 vCPUs (Intel Xeon).", "r²SCAN+rVV10 relaxation, with the learned potential PET-MAD choosing the steps, 25 runs (88 to 94 atoms): 59 to 834 s each on 16 vCPUs (AMD EPYC, Intel Xeon).", "r²SCAN+rVV10 single point, with a search for lower electronic states, 52 runs (88 to 94 atoms): 72 to 1,392 s each on 16 vCPUs (AMD EPYC, Intel Xeon).", "r²SCAN+rVV10 relaxation of a molecule in the DFT code, with the learned potential PET-MAD choosing the steps, 4 runs (2 to 6 atoms): 18 to 35 s each on 8 vCPUs (AMD EPYC, Intel Xeon).", "r²SCAN+rVV10 single point of a molecule in the DFT code, with a search for lower electronic states, 4 runs (2 to 6 atoms): 23 to 45 s each on 8 vCPUs (AMD EPYC, Intel Xeon).", "search for the step's paths with the learned potential PET-MAD and D3(BJ), 5 runs (94 atoms): 2,840 to 5,349 s each on 16 vCPUs (AMD EPYC, Intel Xeon).", "first guesses at the step's saddles with the learned potential PET-MAD and D3(BJ), 5 runs (94 atoms): 192 to 358 s each on 16 vCPUs (Intel Xeon).", "searches for saddles and their ends with a learned potential, and not DFT, 15 runs (94 atoms): 20 to 464 s each on one shared H100.", "turning groups about their bonds, with no energies, 5 runs: 2 to 4 s each on 4 vCPUs (Intel Xeon).", "checks of the proposed structures with the learned potential PET-MAD and D3(BJ), 5 runs (94 atoms): 337 to 1,060 s each on 8 vCPUs (AMD EPYC).", "r²SCAN+rVV10 search for saddles and their ends in the DFT code, with the learned potential PET-MAD choosing the steps, 9 runs (94 atoms): 626 to 27,337 s each on 32 vCPUs (AMD EPYC, Intel Xeon).", "rev-vdW-DF2 single point of a molecule in the DFT code, with a search for lower electronic states, 4 runs (2 to 6 atoms): 19 to 56 s each on 8 vCPUs (AMD EPYC, Intel Xeon).", "optB88-vdW single point of a molecule in the DFT code, with a search for lower electronic states, 4 runs (2 to 6 atoms): 18 to 43 s each on 8 vCPUs (AMD EPYC, Intel Xeon).", "HSE06-D3(BJ) single point of a molecule in the DFT code, with a search for lower electronic states, 4 runs (2 to 6 atoms): 18 to 41 s each on 8 vCPUs (AMD EPYC, Intel Xeon).", "rev-vdW-DF2 single point, with a search for lower electronic states, 5 runs (88 to 94 atoms): 57 to 226 s each on 16 vCPUs (AMD EPYC, Intel Xeon).", "optB88-vdW single point, with a search for lower electronic states, 5 runs (88 to 94 atoms): 101 to 267 s each on 16 vCPUs (AMD EPYC, Intel Xeon).", "HSE06-D3(BJ) single point, with a search for lower electronic states, 5 runs (88 to 94 atoms): 347 to 827 s each on 16 vCPUs (AMD EPYC, Intel Xeon).", "rev-vdW-DF2 single points on 6 structures in the DFT code, with a search for lower electronic states (94 atoms): 705 s on 16 vCPUs (Intel Xeon).", "optB88-vdW single points on 6 structures in the DFT code, with a search for lower electronic states (94 atoms): 661 s on 16 vCPUs (Intel Xeon).", "HSE06-D3(BJ) single points on 6 structures in the DFT code, with a search for lower electronic states (94 atoms): 7,369 s on 16 vCPUs (Intel Xeon).", "rev-vdW-DF2 single points on 3 structures in the DFT code, with a search for lower electronic states, 2 runs (94 atoms): 952 to 1,041 s each on 16 vCPUs (Intel Xeon).", "optB88-vdW single points on 3 structures in the DFT code, with a search for lower electronic states, 2 runs (94 atoms): 1,051 to 1,187 s each on 16 vCPUs (Intel Xeon).", "HSE06-D3(BJ) single points on 3 structures in the DFT code, with a search for lower electronic states, 2 runs (94 atoms): 3,585 to 3,987 s each on 16 vCPUs (Intel Xeon).", "rev-vdW-DF2 single points on 4 structures in the DFT code, with a search for lower electronic states (94 atoms): 1,781 s on 16 vCPUs (Intel Xeon).", "optB88-vdW single points on 4 structures in the DFT code, with a search for lower electronic states (94 atoms): 1,404 s on 16 vCPUs (Intel Xeon).", "HSE06-D3(BJ) single points on 4 structures in the DFT code, with a search for lower electronic states (94 atoms): 3,616 s on 16 vCPUs (Intel Xeon).", "rev-vdW-DF2 single points on 5 structures in the DFT code, with a search for lower electronic states (94 atoms): 1,466 s on 16 vCPUs (Intel Xeon).", "optB88-vdW single points on 5 structures in the DFT code, with a search for lower electronic states (94 atoms): 949 s on 16 vCPUs (Intel Xeon).", "HSE06-D3(BJ) single points on 5 structures in the DFT code, with a search for lower electronic states (94 atoms): 2,944 s on 16 vCPUs (AMD EPYC).", "r²SCAN+rVV10 force constants by finite differences in the DFT code, 15 runs (88 to 94 atoms): 124 to 3,568 s each on 16 vCPUs (AMD EPYC, Intel Xeon).", "r²SCAN+rVV10 force constants by finite differences in the DFT code, 2 runs (2 to 6 atoms): 31 to 155 s each on 8 vCPUs (AMD EPYC)."]}